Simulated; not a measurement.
{"formula": "Ca5Pd4Ag", "space_group": "P4/mmm", "property": "electric field gradients and quadrupole couplings", "method": {"name": "r²SCAN", "program": "dft", "known_error": "In our tests on 74 crystals, 83 quadrupole couplings of various elements lay typically 10% from the measured ones, and within 25% four times in five, though small ones can be far off."}, "notes": ["The gradients are for atoms at rest. Vzz is the tensor's principal value of largest size. A coupling is the size of eQVzz/h, for the isotope's tabulated quadrupole moment Q (Stone, IAEA, INDC(NDS)-0833, 2021). A site's number counts its element's sites in the structure's order."], "caution": "Some of these results are doubtful; see the notes after them.", "values": {"sites": {"Ca1": {"Vzz_1e21_V_per_m2": 0.21, "asymmetry": 0.0, "Vzz_axis": "along c", "isotope": "43Ca", "quadrupole_coupling_size_MHz": 0.204, "highest_NQR_line_MHz": 0.044}, "Ca2": {"Vzz_1e21_V_per_m2": 0.22, "asymmetry": 0.0, "Vzz_axis": "along c", "isotope": "43Ca", "quadrupole_coupling_size_MHz": 0.218, "highest_NQR_line_MHz": 0.047}, "Ca3": {"Vzz_1e21_V_per_m2": -0.21, "asymmetry": 0.0, "Vzz_axis": "along c", "isotope": "43Ca", "quadrupole_coupling_size_MHz": 0.204, "highest_NQR_line_MHz": 0.044}, "Pd1": {"Vzz_1e21_V_per_m2": null}, "Pd2": {"Vzz_1e21_V_per_m2": null}, "Ag": {"Vzz_1e21_V_per_m2": 0.81, "asymmetry": 0.0}}}, "structure": {"cell": {"a": 3.526, "c": 17.86}, "sites": [["Ca", "1a", 0, 0, 0], ["Ca", "2g", 0, 0, 0.1938], ["Ca", "2g", 0, 0, 0.3875], ["Pd", "2h", 0.5, 0.5, 0.0973], ["Pd", "2h", 0.5, 0.5, 0.292], ["Ag", "1d", 0.5, 0.5, 0.5]], "relaxed_in": "r²SCAN", "starting_structure": "a calculated one from the Alexandria database"}, "ground_state": {"method": "r²SCAN", "program": "dft", "energy_above_hull_meV_per_atom": 20, "magnetic_order": "none"}, "notes_on_the_results": {"notes": ["In 10²¹ V/m², Vzz comes out as +0.12 (asymmetry 0.00) at Pd1 and +0.18 (asymmetry 0.00) at Pd2. That isn't given as a value, since it changes much with the k-points.", "At Ca1, a coarser mesh of k-points changes the gradient by 13%.", "At Ca3, a coarser mesh of k-points changes the gradient by 11%.", "At Ag, a coarser mesh of k-points may change the gradient by up to a quarter, or by 0.04 × 10²¹ V/m² where it is small."]}, "run_times": {"this_property": ["r²SCAN single point with electric field gradients, 2 runs (10 atoms): 13 s (900 k-points) and 17 s (1,734 k-points) on 16 vCPUs (AMD EPYC)."]}}